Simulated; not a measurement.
{"formula": "Al(SeO4)F", "space_group": "C2/c", "property": "relaxed structure and formation energy", "method": {"name": "r²SCAN", "program": "dft", "known_error": "On oxides and halides in our tests, it missed measured formation enthalpies by 0.07 eV per atom and volumes by 1% on average. Its competing phases and elements may have used one too. Put on one zero, their energies agreed within 0.13 meV per atom in nine of ten, but about one magnetic run in fifty ended in another state."}, "notes": ["A learned potential took the relaxation's first steps, and DFT finished it. No distortion of lower symmetry was looked for, except any that an order of spins or orbitals brings, so the crystal may be unstable against one.", "The hull is built from a list of measured and predicted phases of these elements, in the same method. Most of those were relaxed by a learned potential and then loosely by DFT, which in a few left the potential's cell as it was.", "A label such as O1 counts that element's sites, in the structure's order.", "The formation energy is relative to fcc Al, trigonal Se, O₂ molecules and F₂ molecules.", "The gap in r²SCAN is typically 20 to 30% too narrow, by our tests."], "caution": "Some of these results are doubtful; see the notes after them.", "values": {"formation_energy_eV_per_atom": -1.895, "energy_above_hull_meV_per_atom": 0, "cohesive_energy_eV_per_atom": 4.52, "band_gap_eV": 4.43, "gap_is_direct": true, "least_direct_gap_eV": 4.43, "density_g_per_cm3": 3.74, "volume_Å3_per_atom": 12.0, "magnetic_order": "none", "dimensions_of_bonding": 3, "is_polar": false, "nearest_neighbours_Å": {"Se–O": 1.63, "Al–F": 1.81}, "neighbours": {"Al": "2 F at 1.81 Å and 4 O (2 at 1.89 and 2 at 1.90 Å) [AlF₂O₄ octahedron, angles 86 to 94°]", "Se": "4 O (2 at 1.63 and 2 at 1.64 Å) [SeO₄ tetrahedron]", "O1": "1 Se at 1.64 Å and 1 Al at 1.89 Å (Se–O–Al 126°)", "O2": "1 Se at 1.63 Å and 1 Al at 1.90 Å (Se–O–Al 141°)", "F": "2 Al at 1.81 Å (145° apart)"}, "shortest_distances_of_other_pairs_Å": {"Al–Al": 3.45}, "lowest_mixture_of_other_formulas": [{"formula": "Al2(SeO4)3", "space_group": "R-3", "share_of_atoms": 0.809, "formation_energy_eV_per_atom": -1.421, "structure_is_from": "the Materials Project"}, {"formula": "AlF3", "space_group": "R-3c", "share_of_atoms": 0.191, "formation_energy_eV_per_atom": -3.87, "structure_is_from": "the Materials Project"}], "energy_above_that_mixture_meV_per_atom": -7}, "structure": {"cell": {"a": 6.591, "b": 8.148, "c": 6.902, "beta": 115}, "sites": [["Al", "4a", 0, 0, 0], ["Se", "4e", 0, 0.3239, 0.25], ["O", "8f", 0.1017, 0.211, 0.1149], ["O", "8f", 0.1964, 0.4413, 0.4181], ["F", "4e", 0, 0.9329, 0.25]], "relaxed_in": "r²SCAN", "before_relaxation": {"source": "a guess, made by putting other elements into another crystal's structure, and relaxing or resizing it with learned potentials", "space_group": "P-1", "cell": {"a": 5.211, "b": 5.229, "c": 6.972, "alpha": 106.34, "beta": 107.17, "gamma": 98.98}, "sites": [["Al", "1a", 0, 0, 0], ["Al", "1b", 0, 0, 0.5], ["Se", "2i", 0.3234, 0.6496, 0.259], ["O", "2i", 0.106, 0.676, 0.3884], ["O", "2i", 0.2625, 0.8016, 0.0795], ["O", "2i", 0.297, 0.3245, 0.1389], ["O", "2i", 0.3589, 0.2207, 0.5672], ["F", "2i", 0.0841, 0.9555, 0.7587]]}}, "notes_on_the_results": {"notes": ["The crystal's relaxation moved far from the starting structure.", "The crystal's relaxation began in space group P-1 with 14 atoms in the primitive cell, and ended within 0.03 Å of the higher symmetry of space group C2/c.", "Through its 4 O and 2 F, Al shares corners with 2 Al (Al–F–Al 145°) and 4 Se. Through its 4 O, Se shares corners with 4 Al.", "Another structure of this formula, one built by analogy with a form of AlSO₄F, in space group P-1, lies 2 meV per atom above the crystal, which counts as a tie, and has nearly the same volume.", "No moments survive from a start with parallel spins.", "The band gap is direct, at Γ."]}, "run_times": {"relaxation_and_ground_state": ["The learned potential PET-MAD, first guess at the structure, which DFT may not use (14 atoms): 12 s on 4 vCPUs (Intel Xeon).", "r²SCAN single point (14 atoms, 72 k-points, spin-polarised): 8 s on 16 vCPUs (AMD EPYC).", "r²SCAN relaxation, 3 runs (14 atoms): from 9 s (72 k-points, 3 steps) to 14 s (245 k-points, 2 steps) on 16 vCPUs, summing to 36 s.", "r²SCAN single point with band energies (14 atoms, 72 k-points, bands at 244 k-points): 6 s on 16 vCPUs (AMD EPYC).", "r²SCAN single point with band energies (14 atoms, 72 k-points, bands at 8 k-points): 8 s on 4 vCPUs (AMD EPYC).", "Together these used 15 vCPU-minutes."]}}